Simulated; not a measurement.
{"formula": "FeCO3", "space_group": "R-3c", "property": "how the gap and the moments change with volume and pressure", "method": {"name": "a calculation under pressure, starting from the crystal as relaxed in vdW-DF2", "program": "VASP 6.6.1", "run_in": "vdW-DF2", "as_run": ["VASP calculated the response to pressure, in vdW-DF2."], "in_general": "The crystal is held at 2% less and more volume, or 1% if its gap is narrow, with its shape and atoms relaxed, in the ground state's own method and magnetic order. The gap is that method's own, and not a hybrid's. No slope counts where the two sides differ widely, as when another band edge or spin state takes over. Our DFT code or VASP gives each cell's forces, stress, moments and levels. Our DFT code relaxes the atoms, and our own scripts do so for VASP, whose stress they correct for its cutoff. They also choose the cells and take differences."}, "structure": {"cell": {"a": 4.788, "c": 15.684}, "sites": [["Fe", "6b", 0, 0, 0], ["C", "6a", 0, 0, 0.25], ["O", "18e", 0.2724, 0, 0.25]], "relaxed_in": "vdW-DF2", "starting_structure": "a measured one from the Crystallography Open Database"}, "values": {"gap's_slope_with_the_logarithm_of_the_volume_in_eV": 1.26, "gap's_slope_with_pressure_in_meV_per_GPa": -13.0, "least_direct_gap's_slope_with_the_logarithm_of_the_volume_in_eV": 1.05, "growth_of_the_moments_for_1%_more_volume_in_%": 0.11, "bulk_modulus_under_hydrostatic_pressure_in_GPa": 96}, "notes_on_the_results": {"notes": ["VASP calculated the response to pressure, in vdW-DF2.", "Under pressure: with 2% less and more volume (steps of 0.02 in ln V), and the shape and atoms relaxed, in the same magnetic order, the pressure changes by +2.03 and −1.82 GPa, which is a bulk modulus of 96.4 GPa. Each 1% of volume changes a by 0.19% and c by 0.55%.", "The vdW-DF2 gap changes by −28 meV when squeezed and by +22 meV when stretched, so dE/d ln V is 1.26 eV and dE/dP is −13.0 meV per GPa.", "The least direct gap changes by −23 meV when squeezed and by +19 meV when stretched, so its dE/d ln V is 1.05 eV and its dE/dP is −10.9 meV per GPa.", "The integral of the spin density's size, which is 0.75 μB per atom, changes by −0.23% when squeezed and by +0.21% when stretched, so d ln m/d ln V is 0.11."]}, "run_times": {"this_calculation": ["The learned potential PET-OMat, finite-difference Hessian to precondition DFT's relaxation, 7 runs (20 atoms): 9 to 13 s each on 4 vCPUs (Intel Xeon), summing to 77 s.", "VASP, vdW-DF2 relaxation in a fixed cell, 7 runs (20 atoms, 200 k-points, spin-polarised): from 38 min (3 steps) to 68 min (5 steps) on 32 vCPUs, summing to 5.9 h.", "VASP, vdW-DF2 single point, 3 runs (10 atoms, 200 k-points, spin-polarised): 17 to 22 min each on 16 vCPUs, summing to 61 min.", "VASP, vdW-DF2 single point with band energies, 3 runs (10 atoms, 200 k-points, bands at 126 k-points, spin-polarised): 12 to 14 min each on 16 vCPUs, summing to 38 min.", "Together these used 215 vCPU-hours."]}}